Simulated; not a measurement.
{"formula": "TlTmSe2", "space_group": "R-3m", "property": "Seebeck coefficient against doping and temperature", "of": {"carriers": "holes"}, "method": {"name": "Boltzmann equation at a constant relaxation time, on HSE06's bands without spin–orbit coupling, as our own script fitted them to its levels and r²SCAN's", "program": "Our DFT code and BoltzTraP2 26.3.1", "known_error": "In our only tests with gaps over 1 eV in r²SCAN, on three oxides and TiCoSb, whose gaps reach 2.2 eV, it fell short of all 14 measured coefficients, typically by a third. Those tests were with spin–orbit coupling."}, "notes": ["BoltzTraP2 interpolated the bands from 244 k-points that symmetry leaves distinct, and misses further points near the edges by about 1 meV.", "Each mass is that of one parabolic band with as many holes and the same conductivity or Seebeck coefficient.", "The values without an axis are for grains of all orientations side by side.", "While one sign of carrier conducts, the coefficient depends on how the relaxation time changes with energy, and not on its length. The second set of values has scattering in proportion to the density of states, which in doped crystals missed measurements by more, nearly always falling short, and sometimes had the wrong sign.", "The highest power factor is sought among the dopings of 10¹⁷ to 10²¹ per cm³ that give the coefficient the carriers' own sign, and leave the Fermi level within 0.5 eV of the gap.", "Doping only moves the Fermi level in the static crystal's bands, which is crude at 10²¹ per cm³. Phonon drag and polarons are left out, and whether the crystal can be so doped or so heated isn't calculated.", "The remaining notes are on the crystal's structure and ground state.", "Tm is calculated as trivalent, with its 4f electrons held in the core, so their moment and levels are left out. Its PAW file is pslibrary's, regenerated with an added f projector that was set by agreement with VASP.", "Tm's empty 4f level may really lie below the conduction band, and narrow the gap.", "The gap in r²SCAN+rVV10 is typically 20 to 30% too narrow, by our tests.", "With spin–orbit coupling a gap in r²SCAN+rVV10 is usually too narrow, so it needn't be nearer the real one than the gap without.", "The ground state's values with spin–orbit coupling are our DFT code's without it, plus the changes that VASP finds in r²SCAN, since our DFT code can't add it with our PAW files that hold 4f electrons in the core."], "caution": "Some of these results are doubtful; see the notes after them.", "structure": {"cell": {"a": 4.073, "c": 23.109}, "sites": [["Tl", "3a", 0, 0, 0], ["Tm", "3b", 0, 0, 0.5], ["Se", "6c", 0, 0, 0.2342]], "relaxed_in": "r²SCAN+rVV10", "starting_structure": "a calculated one from the Materials Project"}, "values": {"net_doping_per_cm3": [1e+18, 1e+19, 1e+20, 1e+21], "seebeck_coefficient_microvolt_per_K": {"300 K": [334, 153, 43, null], "600 K": [426, 235, 85, null], "900 K": [483, 288, 122, null]}, "seebeck_coefficient_with_scattering_by_density_of_states_microvolt_per_K": {"300 K": [284, 111, 20, null], "600 K": [372, 183, 44, null], "900 K": [424, 231, 70, null]}, "seebeck_coefficient_by_axis_microvolt_per_K": {"a": {"300 K": [336, 155, 47, null], "600 K": [431, 240, 91, null], "900 K": [490, 296, 130, null]}, "c": {"300 K": [333, 151, 41, null], "600 K": [423, 232, 81, null], "900 K": [478, 283, 115, null]}}, "conductivity_over_relaxation_time_1e18_per_ohm_m_s": {"300 K": [0.11, 1.1, 8.9, null], "600 K": [0.1, 1.0, 8.7, null], "900 K": [0.095, 0.94, 8.4, null]}, "conductivity_over_relaxation_time_by_axis_1e18_per_ohm_m_s": {"a": {"300 K": [0.063, 0.62, 5.6, null], "600 K": [0.06, 0.6, 5.5, null], "900 K": [0.058, 0.57, 5.4, null]}, "c": {"300 K": [0.2, 2.0, 16, null], "600 K": [0.18, 1.8, 15, null], "900 K": [0.17, 1.7, 14, null]}}, "undoped_seebeck_coefficient_microvolt_per_K": {"900 K": 363}, "undoped_seebeck_coefficient_with_scattering_by_density_of_states_microvolt_per_K": {"900 K": 850}, "undoped_seebeck_coefficient_by_axis_microvolt_per_K": {"a": {"900 K": 183}, "c": {"900 K": 516}}, "undoped_conductivity_over_relaxation_time_1e18_per_ohm_m_s": {"900 K": 0.0005}, "undoped_conductivity_over_relaxation_time_by_axis_1e18_per_ohm_m_s": {"a": {"900 K": 0.00034}, "c": {"900 K": 0.00082}}, "undoped_carriers_of_each_sign_per_cm3": {"900 K": 3800000000000000.0}, "fermi_level_below_the_valence_band_top_eV": {"300 K": [-0.03, 0.04, 0.24, null], "600 K": [-0.13, 0.0, 0.23, null], "900 K": [-0.24, -0.06, 0.21, null]}, "conductivity_mass_in_electron_masses": {"300 K": [0.26, 0.26, 0.32, null], "600 K": [0.28, 0.28, 0.32, null], "900 K": [0.3, 0.3, 0.34, null]}, "seebeck_mass_in_electron_masses": {"300 K": [0.29, 0.29, 0.31, null], "600 K": [0.3, 0.3, 0.32, null], "900 K": [0.31, 0.31, 0.33, null]}, "highest_power_factor_over_relaxation_time_1e10_W_per_m_K2_s": {"300 K": 2.5, "600 K": 6.9, "900 K": 12}, "doping_at_that_power_factor_per_cm3": {"300 K": 1e+19, "600 K": 4e+19, "900 K": 8e+19}, "seebeck_coefficient_at_that_power_factor_microvolt_per_K": {"300 K": 135, "600 K": 135, "900 K": 133}, "gap_of_these_bands_eV": 1.57}, "ground_state": {"method": "r²SCAN+rVV10", "program": "our DFT code", "energy_above_hull_meV_per_atom": 0, "magnetic_order_without_4f_moments": "none"}, "notes_on_the_results": {"notes": ["The bands are r²SCAN's, corrected by a fit to HSE06's own levels at 58 k-points. Near the edges the fit misses a point that is left out of it by about 1 meV, on average.", "The bands have a gap of 1.57 eV, against a gap of 1.38 eV in r²SCAN. The 4f electrons of Tm are held in the core. That leaves out their moments, which would scatter the carriers, and their levels, which may lie in the gap and trap them.", "Within 0.3 eV of their top, the valence bands have maxima at the zone-boundary point k = (0, 0, 1.5) (one valley). Here k is in the reciprocal axes of the conventional cell. Valleys with a barrier of under 15 meV between them count as one.", "These bands leave out spin–orbit coupling, which our DFT code can't give with the PAW files that we made to hold 4f in the core. It would change the coefficient wherever it splits or moves a band's edge. In VASP's r²SCAN, the bands have a gap of 1.24 eV with it, and a gap of 1.38 eV without.", "The undoped values hang on the gap, and the coefficient above all on the assumption that electrons and holes have the same relaxation time. At 900 K they hold only for a perfect crystal, since a real one's defects can outnumber so few carriers. At 900 K the coefficient can be tens of μV/K off, since the sums count no state over 18 kT from the Fermi level. At 300 and 600 K the gap is too wide for the sums to give them.", "A null Seebeck coefficient at one doping is where the Fermi level would lie over 0.5 eV beyond the gap, which wasn't calculated.", "The remaining notes are on the crystal's structure and ground state.", "The ground state's band edges weren't searched for again with spin–orbit coupling, so its gap with that may be too wide."]}, "run_times": {"this_property": ["Our DFT code, r²SCAN single point, 2 runs (4 atoms): 5 s (100 k-points) and 7 s (392 k-points) on 4 vCPUs (AMD EPYC).", "Our DFT code, r²SCAN single point with band energies, 8 runs (4 atoms, 100 k-points): from 4 s (bands at 16 k-points) to 9 s (bands at 150 k-points) on 4 vCPUs (AMD EPYC), summing to 43 s.", "Gaussian-process model of a hybrid's correction to the bands, 3 runs: 1 s each on 4 vCPUs, summing to 3 s.", "Our DFT code, HSE06 single point with band energies, 2 runs (4 atoms, 64 k-points, light settings): 92 s (bands at 20 k-points) and 3.1 min (bands at 28 k-points) on 16 vCPUs (Intel Xeon).", "BoltzTraP2, band interpolation and Boltzmann transport (4 atoms, 3 bands, 244 irreducible k-points): 4 s on 4 vCPUs (AMD EPYC).", "BoltzTraP2, band interpolation and search for valleys (4 atoms, 3 bands, 244 irreducible k-points): 3 s on 4 vCPUs (AMD EPYC).", "Together these used 79 vCPU-minutes."]}}